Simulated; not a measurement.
{"material": "amorphous As₃₁Ge₁₂Sb₉Se₄₈", "family": "infrared chalcogenide glasses", "design": {"base": "Se", "second": "As", "second_percent": 31, "third": "Sb", "third_percent": 9, "fourth": "Ge", "fourth_percent": 12}, "nominal_atomic_percent": {"As": 31.0, "Ge": 12.0, "Sb": 9.0, "Se": 48.0}, "method": "One cell of this glass, which learned potentials quenched from the melt and DFT then relaxed. One cell's values scatter about the glass's. The melts were cooled under a load, which was chosen to bring six trial glasses near their measured densities. So fast a quench leaves more disorder than a real glass has, and the composition may really crystallise or unmix. VASP then calculated the cells in r²SCAN+rVV10 at one k-point, without spin. A cell counts as relaxed if no force is over 0.15 eV/Å. A learned potential proposes how the ions follow a strain or a field, and directions in which it slides are pinned. That can leave one cell's modulus a fifth too high. The moduli are Voigt's averages, an upper bound. Neighbours are counted within 0.4 Å of the sum of their covalent radii but not across four-membered rings, and their means are over the atoms. The mean bond length averages each kind of bond's median. The formation energy is from the elements' crystals and molecules, whose runs had their own cutoff and k-meshes, with no correction. The electrons' responses are plain r²SCAN's. The spectrum is of independent electrons on a finer mesh, with the empty bands raised by HSE06's shift. Tauc's line is fitted where α is 100,000 to 400,000 per cm. The index is at 1550 nm, from that spectrum alone. The index leaves out the defects' absorption, below the Tauc gap or under 0.25 eV in r²SCAN. A nearly gapless cell's index can be a fifth from the others'.", "check_against_measurements": {"summary": "Against measurements on chalcogenide films and glasses, this method's mean error, and its root-mean-square error in a change, were: density 3% low and 4% (32 cases, and 1 with no value); Young's modulus 14% low and 20% (32 cases); index 7% high and 11% (18 cases); dielectric constant κ 4% high and 24% (8 cases, and 2 with no value); Tauc gap 22% low and 29% (27 cases). Over amorphous materials of all sorts, they were 1% high and 2% for 50 bond lengths, and 1% high and 13% for 53 coordination numbers. Between like materials the Tauc gap did no better than predicting no change. There were too few cases to judge dielectric constant κ. No formation energy or thermal conductivity was compared.", "properties": {"density": {"bar": "met", "least_change_taken_as_resolved": "10%"}, "Young's modulus": {"bar": "missed, with an error in a change of 20%, against a bar of 13% and 44% for predicting no change", "least_change_taken_as_resolved": "22%"}, "refractive index": {"bar": "missed, with an error in a change of 11%, against a bar of 3.5% and 22% for predicting no change", "least_change_taken_as_resolved": "13%"}, "mean bond length": {"bar": "missed, with an error in a change of 2.7% among films, against a bar of 2% and 22% for predicting no change", "least_change_taken_as_resolved": "4%"}, "mean coordination number": {"bar": "missed, with an error in a change of 13% (15% among films), against a bar of 10% and 69% for predicting no change", "least_change_taken_as_resolved": "17%"}}, "failed": {"Tauc gap, between like materials": "an error in a change of 29%, against a bar of 9% and 24% for predicting no change"}}, "atoms_in_the_cell": {"As": 31, "Ge": 12, "Sb": 9, "Se": 48}, "density_g_per_cm3": 4.569, "youngs_modulus_gpa": 16.415, "mean_coordination": 2.62, "mean_bond_length_angstrom": 2.472, "formation_energy_ev_per_atom": -0.083, "static_dielectric_constant": 10.913, "refractive_index": 2.946, "tauc_gap_ev": 1.39, "bulk_modulus_gpa": 13.758, "shear_modulus_gpa": 6.308, "electronic_dielectric_constant": 8.178, "hse06_gap_between_levels_at_gamma_ev": 1.191, "failures": [], "structure_from_the_learned_potential": {"cubic_cell_side_angstrom": 14.256, "positions_angstrom": {"As": [[3.044, 0.649, 11.204], [0.811, 10.741, 8.741], [10.245, 10.475, 8.092], [2.134, 13.894, 8.021], [8.681, 4.906, 6.322], [0.297, 4.641, 2.802], [4.899, 4.553, 0.994], [13.884, 11.467, 6.649], [1.071, 13.053, 3.397], [11.534, 5.51, 2.848], [13.357, 9.651, 3.93], [8.459, 10.006, 3.593], [2.528, 5.411, 3.578], [10.774, 6.569, 10.993], [8.788, 8.626, 7.286], [2.811, 2.201, 2.787], [8.468, 2.732, 3.004], [13.042, 13.47, 7.794], [3.081, 9.808, 2.417], [11.966, 11.415, 2.871], [10.193, 11.703, 5.936], [3.963, 11.384, 0.7], [5.192, 12.376, 8.969], [9.117, 13.919, 9.925], [3.72, 12.219, 6.942], [7.247, 12.166, 3.532], [10.196, 10.004, 1.881], [2.986, 3.443, 4.972], [9.529, 2.851, 5.24], [13.345, 11.001, 0.821], [0.579, 0.929, 10.846]], "Ge": [[11.944, 14.132, 12.534], [9.47, 13.511, 0.793], [12.819, 5.582, 14.008], [10.096, 4.464, 8.286], [5.623, 0.539, 8.713], [10.161, 1.917, 10.113], [5.803, 7.667, 12.472], [7.802, 5.044, 2.668], [2.254, 2.156, 14.237], [5.419, 3.71, 4.972], [2.357, 5.739, 8.506], [12.364, 9.627, 7.23]], "Sb": [[1.692, 7.032, 5.58], [7.604, 12.381, 6.237], [7.209, 13.718, 11.827], [6.513, 3.806, 7.438], [8.688, 9.547, 11.162], [6.705, 8.783, 1.946], [3.072, 5.355, 11.74], [3.075, 9.677, 13.025], [14.228, 8.531, 1.626]], "Se": [[6.821, 9.958, 6.751], [9.133, 13.623, 3.143], [7.395, 1.336, 7.349], [6.067, 1.575, 10.842], [0.93, 12.494, 1.056], [4.138, 7.524, 14.232], [11.635, 3.748, 4.567], [0.821, 5.161, 0.5], [5.084, 9.656, 11.402], [3.579, 12.588, 10.75], [11.508, 2.123, 12.038], [2.935, 10.099, 7.755], [8.097, 7.87, 13.094], [2.085, 7.317, 10.228], [2.242, 11.144, 4.249], [0.636, 2.683, 12.462], [11.982, 8.226, 5.287], [11.208, 8.941, 11.251], [3.188, 0.041, 13.464], [2.993, 3.787, 9.663], [0.468, 0.483, 6.503], [7.127, 4.958, 0.356], [8.031, 0.781, 13.927], [0.421, 2.264, 2.997], [6.284, 10.942, 0.552], [9.522, 11.284, 14.224], [6.251, 1.996, 3.495], [10.781, 12.656, 11.041], [11.443, 6.394, 8.692], [4.429, 3.192, 13.449], [14.114, 13.287, 12.105], [9.427, 6.662, 3.108], [4.957, 9.343, 3.8], [11.312, 4.108, 0.881], [0.501, 5.3, 7.095], [13.946, 8.593, 8.679], [5.602, 5.754, 11.155], [12.891, 5.539, 11.645], [7.933, 7.781, 9.39], [3.712, 1.371, 7.507], [11.743, 14.183, 0.661], [12.071, 7.718, 0.447], [5.984, 5.825, 3.97], [11.499, 2.526, 8.227], [8.816, 3.886, 10.229], [11.016, 13.885, 6.571], [3.224, 14.164, 3.35], [3.917, 6.575, 6.898]]}}, "structure_relaxed_by_dft": {"cubic_cell_side_angstrom": 14.321, "positions_angstrom": {"As": [[3.029, 0.586, 11.165], [0.849, 10.839, 8.723], [10.294, 10.64, 8.178], [2.23, 13.919, 7.988], [8.728, 4.95, 6.346], [0.311, 4.705, 2.831], [4.901, 4.153, 1.227], [13.925, 11.473, 6.612], [1.026, 13.002, 3.428], [11.577, 5.572, 2.829], [13.26, 9.688, 4.044], [8.561, 10.087, 3.567], [2.569, 5.437, 3.565], [10.844, 6.586, 11.144], [8.854, 8.753, 7.402], [2.75, 2.172, 2.929], [8.54, 2.829, 3.027], [13.141, 13.531, 7.742], [3.157, 9.801, 2.423], [11.999, 11.496, 2.862], [10.334, 11.721, 5.909], [3.96, 11.517, 0.782], [5.285, 12.405, 8.912], [9.191, 14.012, 9.858], [3.801, 12.237, 6.895], [7.311, 12.23, 3.494], [10.26, 10.074, 1.794], [2.984, 3.524, 5.056], [9.583, 2.89, 5.282], [13.436, 10.939, 0.886], [0.555, 0.879, 10.838]], "Ge": [[11.977, 14.191, 12.56], [9.488, 13.578, 0.712], [12.967, 5.57, 14.077], [10.132, 4.522, 8.338], [5.68, 0.519, 8.686], [10.218, 1.93, 10.12], [5.778, 7.732, 12.57], [7.798, 5.118, 2.72], [2.072, 1.924, 0.048], [5.444, 3.792, 5.049], [2.411, 5.768, 8.525], [12.402, 9.677, 7.343]], "Sb": [[1.711, 7.074, 5.566], [7.758, 12.446, 6.178], [7.313, 13.785, 11.776], [6.577, 3.813, 7.509], [8.704, 9.603, 11.331], [6.732, 8.897, 1.96], [3.082, 5.389, 11.793], [3.066, 9.79, 13.163], [14.283, 8.516, 1.855]], "Se": [[6.91, 10.043, 6.681], [9.16, 13.748, 3.065], [7.454, 1.348, 7.31], [6.051, 1.546, 10.841], [0.904, 12.522, 1.062], [4.103, 7.624, 14.299], [11.665, 3.852, 4.602], [0.89, 5.109, 0.49], [5.062, 9.725, 11.495], [3.641, 12.592, 10.685], [11.578, 2.12, 12.04], [2.951, 10.126, 7.735], [8.079, 7.89, 13.214], [2.166, 7.335, 10.274], [2.086, 11.014, 4.253], [0.702, 2.669, 12.421], [11.85, 8.299, 5.402], [11.22, 8.961, 11.426], [3.183, 14.249, 13.423], [3.062, 3.824, 9.687], [0.559, 0.415, 6.45], [6.993, 4.934, 0.456], [8.127, 0.819, 13.847], [0.359, 2.342, 3.187], [6.281, 11.044, 0.558], [9.523, 11.347, 14.21], [6.308, 2.109, 3.515], [10.829, 12.739, 11.046], [11.433, 6.48, 8.8], [4.288, 3.063, 13.641], [14.172, 13.372, 12.202], [9.474, 6.745, 2.928], [5.054, 9.565, 3.854], [11.424, 4.12, 0.886], [0.52, 5.383, 7.141], [13.997, 8.717, 8.836], [5.635, 5.761, 11.313], [13.012, 5.59, 11.71], [7.907, 7.928, 9.474], [3.785, 1.359, 7.471], [11.788, 14.167, 0.626], [12.226, 7.712, 0.488], [6.066, 5.928, 4.115], [11.565, 2.607, 8.248], [8.824, 3.876, 10.243], [11.139, 13.949, 6.472], [3.148, 14.165, 3.491], [3.933, 6.636, 6.885]]}}, "run_times": ["melt and quench on a learned NEP in LAMMPS, and an anneal on PET-MAD-S 1.6, 6 runs (100 atoms): 1,123 to 1,173 s each on 4 vCPUs (AMD EPYC).", "r²SCAN+rVV10 relaxation in VASP, 6 runs (100 atoms): 500 to 1,314 s each on 16 vCPUs (AMD EPYC, Intel Xeon).", "r²SCAN response to a field in VASP, 4 runs (100 atoms): 933 to 2,833 s each on 16 vCPUs (AMD EPYC, Intel Xeon).", "r²SCAN+rVV10 force constants in VASP, 4 runs (100 atoms): 426 to 806 s each on 16 vCPUs (AMD EPYC).", "r²SCAN+rVV10 elastic constants in VASP, 6 runs (100 atoms): 738 to 1,277 s each on 16 vCPUs (AMD EPYC, Intel Xeon).", "HSE06 levels in VASP, 4 runs (100 atoms): 172 to 242 s each on 16 vCPUs (AMD EPYC, Intel Xeon).", "r²SCAN optical spectrum in VASP, 4 runs (100 atoms): 324 to 940 s each on 16 vCPUs (AMD EPYC, Intel Xeon)."]}